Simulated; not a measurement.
{"material": "amorphous Ta₆₀Zr₄₀ oxide", "nominal_atomic_percent": {"O": 69.7, "Ta": 18.18, "Zr": 12.12}, "how_its_cells_were_made": "The learned potential PET-MAD-S 1.6 cooled 6 melts of about 99 atoms (starting temperature 4100 to 4500 K) at 91 to 99 K/ps, with its pressure corrected to DFT's, to 45% of their starting temperature, and then to 300 K in a few ps. VASP, in r²SCAN+rVV10 without spin, then relaxed each glass's atoms and volume at 0 K. Springs kept the hot anions from pairing. So fast a quench leaves more disorder than a real glass has, and the composition may really crystallise or unmix.", "cell": "Number 3 of 6. One cell's values scatter about the glass's.", "atoms_in_the_cell": {"O": 69, "Ta": 18, "Zr": 12}, "structure": {"method": "A learned potential's quench, last relaxed in r²SCAN+rVV10 by our DFT code.", "cubic_cell_side_angstrom": 10.887, "positions_angstrom": {"O": [[4.64, 7.97, 7.43], [10.18, 9.34, 9.32], [4.17, 0.62, 4.0], [5.73, 5.73, 4.78], [7.69, 9.5, 8.15], [10.76, 0.16, 1.79], [6.25, 6.41, 1.06], [8.91, 8.93, 4.77], [5.84, 10.24, 6.71], [4.43, 8.57, 4.46], [0.26, 5.46, 9.43], [9.6, 2.58, 3.12], [7.5, 7.0, 3.49], [7.53, 9.3, 2.24], [0.96, 2.33, 0.59], [4.44, 8.74, 9.96], [8.57, 2.65, 5.86], [0.51, 8.91, 6.78], [10.72, 8.91, 3.41], [6.63, 1.45, 10.79], [6.95, 7.89, 6.06], [1.65, 9.52, 10.58], [1.91, 4.86, 0.72], [2.68, 10.4, 1.84], [9.53, 3.87, 7.69], [4.27, 5.81, 9.51], [9.34, 1.49, 10.6], [0.9, 5.81, 6.99], [3.65, 7.24, 1.02], [5.18, 10.45, 1.19], [9.38, 10.51, 6.66], [7.08, 3.93, 1.25], [9.65, 8.59, 1.02], [10.17, 4.11, 1.35], [2.23, 8.25, 2.89], [5.72, 2.92, 8.51], [3.03, 1.4, 10.19], [8.0, 10.03, 10.54], [4.58, 3.61, 0.07], [7.38, 0.29, 4.86], [5.88, 3.03, 3.4], [10.84, 0.78, 4.98], [7.21, 5.13, 6.85], [7.77, 1.41, 8.01], [7.69, 4.04, 9.35], [5.1, 10.85, 9.04], [9.73, 6.31, 2.58], [2.8, 6.33, 4.56], [0.89, 7.1, 1.07], [4.23, 5.03, 2.58], [3.19, 2.36, 2.0], [8.09, 4.58, 3.99], [2.34, 3.61, 9.26], [1.85, 9.99, 4.84], [3.38, 5.39, 6.82], [1.99, 7.52, 8.81], [3.04, 3.29, 4.77], [7.76, 1.14, 2.31], [1.33, 3.09, 6.87], [10.86, 1.19, 8.16], [6.19, 2.54, 6.03], [9.19, 7.15, 8.42], [3.45, 1.53, 7.01], [9.43, 6.24, 5.85], [2.33, 10.48, 8.35], [1.03, 5.03, 3.32], [6.73, 7.82, 9.71], [9.12, 6.47, 10.82], [10.7, 3.95, 5.08]], "Ta": [[9.99, 4.51, 3.35], [4.99, 7.01, 10.71], [7.59, 6.28, 5.33], [10.22, 1.83, 1.31], [7.43, 3.35, 7.49], [8.95, 8.15, 2.8], [2.74, 3.18, 0.28], [1.14, 9.12, 8.62], [5.7, 9.14, 8.42], [8.67, 8.15, 10.0], [3.23, 9.75, 3.67], [7.01, 10.8, 1.14], [10.77, 9.82, 5.22], [7.69, 9.81, 6.07], [10.78, 5.67, 0.4], [6.42, 3.25, 10.53], [10.04, 5.66, 7.62], [4.1, 2.43, 3.58]], "Zr": [[7.6, 2.17, 4.15], [5.3, 1.28, 7.35], [3.55, 10.45, 10.78], [2.57, 6.22, 2.45], [10.47, 2.24, 6.35], [2.03, 1.75, 8.31], [2.48, 5.55, 8.56], [4.39, 6.9, 5.69], [6.23, 5.18, 2.65], [1.78, 4.71, 5.38], [0.89, 9.2, 1.55], [9.06, 0.3, 8.94]]}}, "density": {"method": "The volume that VASP's r²SCAN+rVV10 gave after the learned potential's quench.", "known_error": "It was 4% from the measured density (root mean square) in 45 oxide glasses and dense films.", "g_per_cm3": 7.02}, "thermal_conductivity": {"method": "Calculated by the harmonic theory of Allen and Feldman, in r²SCAN+rVV10 without spin, by our plane-wave PAW DFT code. That relaxed the cell's atoms again at its volume, to 0.003 eV/Å, and found its force constants by perturbation theory, at 500 eV and Γ. They were interpolated to 4×4×4 wavevectors, with the long-ranged forces of the Born charges. A mode's diffusivity sums its couplings to the others by the heat flux, and we gave that sum's delta function a Gaussian's standard deviation of 1.1 meV, which is four spacings of the lower half of the modes. The modes have Bose–Einstein statistics, and the structure is frozen at every temperature. Anharmonicity, the long free paths of sound waves, any electrons' heat and a film's interfaces are left out.", "known_error": "It usually reads low, and it failed its check on films. For about 55 bulk oxide glasses at room temperature, it gave a median 0.8 of the measured value, and 0.65 to 1.1 for eight in ten. About a quarter of those were measured as diffusivities, which we multiplied by our own heat capacities. For 19 oxide and nitride films the median was 0.8 too, but that range was 0.5 to 1.6, and it predicted the changes between one laboratory's films no better than assuming none. In–Zn and In–Ga–Zn oxides read 0.45 to 0.75, and no oxide of Hf or Zr could be checked. Other temperatures are nearly unchecked, and the cold values can be much lower still, as Si₃N₄'s was at 100 K.", "cautions": ["Some of these results are doubtful; see the notes after them."], "at_300_k_w_per_m_k": 0.837, "along_x_y_and_z_at_300_k_w_per_m_k": [0.795, 0.846, 0.869], "by_temperature_w_per_m_k": {"100 K": 0.426, "150 K": 0.58, "200 K": 0.693, "250 K": 0.776, "300 K": 0.837, "400 K": 0.916, "500 K": 0.962, "600 K": 0.99}, "notes_on_the_results": {"cautions": ["In this cell, some interpolated modes away from Γ are imaginary, and are left out."]}}, "dielectric_response": {"method": "Perturbation theory in r²SCAN+rVV10 by our DFT code, on a shifted 2×2×2 mesh, with the ions' part from the harmonic modes at Γ. One soft mode can dominate that part in a cell.", "known_error": "These weren't themselves checked against measurements. In 356 oxide cells both constants were a median 2% above those of a method in VASP, whose static constant erred by about 25% against measured oxides. That one was 1.6 to 1.8 times too high for five of nine films with much La or Zr, and only 0.4 to 0.6 of the four highest measured constants, those of Nb₂O₅, SrTa₂O₆, LaLuO₃ and a bismuth borate.", "electronic_dielectric_constant": 4.54, "static_dielectric_constant": 22.5, "mean_born_charges_e": {"O": -2.52, "Ta": 6.03, "Zr": 5.48}}, "run_times": ["r²SCAN+rVV10 relaxation, perturbation theory with a field and Allen–Feldman sums in our DFT code (99 atoms): 511 s on 16 vCPUs (AMD EPYC)."]}